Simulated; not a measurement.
{"formula": "BiSiTe3", "space_group": "P-31m", "property": "refractive index and optical absorption", "method": {"name": "r²SCAN with spin–orbit coupling, by independent particles, with the shift that would give HSE06's gap without the coupling, and without excitons, local fields or phonons", "program": "dft", "known_error": "In our tests it missed 15 measured gaps of compounds of Tl, Pb or Bi by 0.4 eV on average, mostly too low, and eight refractive indices were 4% too high."}, "notes": ["Each transition is smeared by 0.1 eV, which limits how well an onset is placed.", "Local fields would lower the index and the absorption most for light polarised perpendicular to its layers. In our tests on four layered semiconductors, that index less the one within the layers was 0.2 to 0.6 too high, so a large birefringence may be half the real one, and a small one many times too small or of the wrong sign.", "The remaining notes are on the crystal's structure and ground state.", "The ground state's two gaps alone don't show whether spin–orbit coupling has inverted the bands.", "Without spin–orbit coupling, the gap in r²SCAN+rVV10 of a compound of Pb, Bi or Po can be far wider than the real one, as it is in PbTe and Bi₂Te₃.", "With spin–orbit coupling a gap in r²SCAN+rVV10 is usually too narrow, unless the bands are inverted, so it needn't be nearer the real one than the gap without."], "values": {"refractive_index_at_long_wavelengths": 4.17, "electronic_permittivity": 17.4, "refractive_index_at_589_nm": 4.36, "refractive_index_at_589_nm_by_polarisation": {"across c": 4.19, "along c": 4.7}, "birefringence_at_long_wavelengths": 0.538, "birefringence_at_589_nm": 0.509, "abbe_number": null, "onset_of_direct_absorption_at_1_per_μm_eV": 0.74, "onset_above_band_gap_eV": 0.29, "onset_of_direct_absorption_at_10_per_μm_eV": 1.29, "direct_absorption_at_589_nm_per_μm": 50, "efficiency_of_an_ideal_solar_cell_0.5_μm_thick_by_direct_absorption_percent": 10.9}, "structure": {"cell": {"a": 7.294, "c": 7.307}, "sites": [["Bi", "2c", "1/3", "2/3", 0], ["Si", "2e", 0, 0, 0.1583], ["Te", "6k", 0.3265, 0, 0.2724]], "relaxed_in": "r²SCAN+rVV10", "starting_structure": "a calculated one, made by putting other elements into a structure from the Materials Project or the Crystallography Open Database and relaxing it with the learned potential PET-OMat"}, "ground_state": {"method": "r²SCAN+rVV10", "program": "dft", "energy_above_hull_meV_per_atom": 0, "magnetic_order": "none"}, "notes_on_the_results": {"notes": ["Every transition is moved up by 0.20 eV, which without the coupling would make the least direct gap 1.26 eV, as in HSE06. The coupling narrows r²SCAN's least direct gap by 0.82 eV, to 0.25 eV, which the shift makes 0.44 eV. The band gap is taken as 0.44 eV too, since the change in r²SCAN's would leave the one in HSE06 at 0.46 eV, above that direct gap.", "Some polarisation reaches 1 per μm at 0.44 eV, and at 0.83 eV all of them do, a spread of 0.39 eV. By axis, it is first reached at 0.44 eV across c and 0.83 eV along c.", "Up to 7 eV, the mean ε₂, smoothed, has peaks of 19 at 2.1 eV and 15 at 3.6 eV.", "Light of 589 nm lies above the direct gap, so the index there is the real part of a complex one, which we haven't tested and which can change fast with the wavelength. The mean index doesn't rise from 656 nm to 486, where it is 4.45 and 3.35, so it has no Abbe number.", "Sunlight (AM1.5G) offers 66.8 mA/cm² above the band gap of 0.44 eV, of which a film 500 nm thick on a mirror, with no reflection at its front, absorbs 61.8. With only the radiative loss of a perfect absorber with that gap, a film's efficiency would be 10.9%.", "Without the coupling, by the same functional and shift, absorption would reach 1 per μm at 1.51 eV, which is 0.33 eV above its band gap of 1.18 eV; the spread between polarisations would be 0.14 eV; at 589 nm the absorption would be 21 per μm and the index 5.27; a film's efficiency would be 24.0%."]}, "run_times": {"this_property": ["r²SCAN single point, 2 runs (10 atoms): 8 s (4×4×4 k-mesh) and 8 s (5×5×5 k-mesh) on 4 vCPUs (Intel Xeon).", "r²SCAN single point with band energies, 2 runs (10 atoms, 4×4×4 k-mesh): 8 s (bands at 10 k-points) and 12 s (bands at 34 k-points) on 4 vCPUs.", "HSE06 single point with band energies (10 atoms, 4×4×4 k-mesh, bands at 2 k-points): 49 s on 16 vCPUs (AMD EPYC).", "r²SCAN+SOC single point with band energies (10 atoms, 4×4×4 k-mesh, with a search for the band edges): 98 s on 16 vCPUs (AMD EPYC).", "r²SCAN+SOC ground state and band symmetries (10 atoms, 4×4×4 k-mesh): 34 s on 16 vCPUs (AMD EPYC).", "r²SCAN+SOC single point with independent-particle optics (10 atoms, 5×5×5 k-mesh, 10×10×10 k-mesh for the optics, 118 empty bands): 9.4 min on 16 vCPUs (AMD EPYC).", "r²SCAN single point with independent-particle optics (10 atoms, 5×5×5 k-mesh, 10×10×10 k-mesh for the optics, 59 empty bands): 2.1 min on 16 vCPUs (Intel Xeon).", "r²SCAN single point with independent-particle optics (10 atoms, 4×4×4 k-mesh, 59 empty bands): 4.6 min on 4 vCPUs (AMD EPYC).", "Together these used 4.2 vCPU-hours."]}}